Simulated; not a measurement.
{"formula": "Ba2In2Sn3", "space_group": "C2/m", "property": "Bader charges", "method": {"name": "r²SCAN, with Bader's analysis of the density", "program": "our DFT code", "known_error": "In our tests on over 100 crystals, our DFT code's and VASP's mean charges of an element differed by 0.01 e in the median, and by about 0.3 e at most, in perchlorates, where our DFT code's match a calculation with all the electrons."}, "notes": ["Sites are numbered by element in the order of the structure's list, and are given only where an element's atoms differ by 0.05 e or more.", "A Bader charge is not an oxidation state: in a salt it's usually smaller, and in an alloy it also counts how the atoms share the space.", "Our own script averages the atoms' charges, and gives any maximum of the density on a bond between two like atoms of a non-metal or metalloid to those atoms.", "Electrons between the atoms, as in an electride, count as an atom's unless the density has a maximum there.", "The values leave out spin–orbit coupling."], "values": {"mean_charges_e": {"Ba": 1.19, "In": -0.28, "Sn": -0.61}, "charges_of_unlike_sites_e": {"Sn1": -0.67, "Sn2": -0.58}, "mean_basin_volumes_Å3": {"Ba": 29.7, "In": 31.4, "Sn": 35.2}}, "structure": {"cell": {"a": 12.438, "b": 4.879, "c": 7.944, "beta": 109.17}, "sites": [["Ba", "4i", 0.3604, 0, 0.2151], ["In", "4i", 0.3376, 0, 0.7388], ["Sn", "2a", 0, 0, 0], ["Sn", "4i", 0.0976, 0, 0.4325]], "relaxed_in": "r²SCAN", "starting_structure": "a calculated one from the Alexandria database"}, "ground_state": {"method": "r²SCAN", "program": "our DFT code", "energy_above_hull_meV_per_atom": 77, "magnetic_order": "none"}, "run_times": {"this_property": ["Our DFT code, r²SCAN single point with Bader charges (7 atoms, 450 k-points): 13 s on 16 vCPUs (AMD EPYC)."]}}